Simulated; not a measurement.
{"formula": "Y7Pt3", "space_group": "P6_3mc", "property": "electron–phonon coupling and superconductivity", "method": {"name": "An attempt at harmonic phonons and their coupling to the electrons by linear response in r²SCAN, without spin–orbit coupling", "program": "dft", "known_error": "In our tests, several metals that have been made had an imaginary phonon in PBEsol, and of the 48 that didn't, three had one in r²SCAN."}, "notes": ["The run wasn't on the structure given, but on the one to which it relaxes again in r²SCAN without moments.", "The remaining notes are on the crystal's structure and ground state.", "r²SCAN can give a metal moments that are too large, or that the real one lacks, and can choose the wrong order."], "structure": {"cell": {"a": 9.905, "c": 6.345}, "sites": [["Y", "2b", "1/3", "2/3", 0], ["Y", "6c", 0.1267, 0.8733, 0.1863], ["Y", "6c", 0.4605, 0.5395, 0.5104], ["Pt", "6c", 0.1895, 0.8105, 0.7676]], "relaxed_in": "r²SCAN", "starting_structure": "a calculated one from the Materials Project"}, "values": {"electron_phonon_coupling_lambda": null, "superconducting_temperature_K": null}, "ground_state": {"method": "r²SCAN", "program": "dft", "energy_above_hull_meV_per_atom": 15, "magnetic_order": "ferromagnetic"}, "notes_on_the_results": {"notes": ["No value is given. The ground state has moments, which a run in PBEsol didn't keep, and this calculation is of the crystal without them.", "In r²SCAN it has an imaginary harmonic phonon, of 0.6i meV at Γ, which is small enough to be an error of the meshes or the functional. In that phonon, Pt has 69% of the atoms' mean square displacement and Y 31%. That displacement is 100% in the plane of a and b. Of the mean square motion between Pt and its nearest neighbours (Y), 6% is along the bonds and the rest across them."]}, "run_times": {"this_property": ["r²SCAN single point (20 atoms, 36 k-points): 13 s on 4 vCPUs (AMD EPYC).", "r²SCAN single point (20 atoms, 200 k-points): 12 s on 16 vCPUs (AMD EPYC).", "r²SCAN relaxation (20 atoms, 96 k-points, 5 steps): 2.5 min on 16 vCPUs (Intel Xeon).", "r²SCAN DFPT electron–phonon coupling with its ground state, Boltzmann resistivity and Eliashberg equations, stopped early after an imaginary phonon (20 atoms, 6×6×6 k-mesh, 2×2×2 q-mesh): 2.3 h on 60 vCPUs (AMD EPYC).", "Together these used 136 vCPU-hours."]}}